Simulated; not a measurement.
{"formula": "Y3Ir2Al3", "space_group": "Pnma", "property": "orbital make-up of the electronic states", "method": {"name": "r²SCAN, with Löwdin's projections of the states", "program": "our DFT code", "known_error": "In our tests on 61 crystals, our DFT code and VASP agreed within 0.05 eV on a centre and 1 point on a share nine times in ten, but another choice of orbitals often changes a share by 10 to 60% of itself, and typically moves a centre by 0.1 eV, or by 0.3 for an early metal's d and 0.7 for a metal's p."}, "notes": ["Our DFT code projects the states on free atoms' orbitals, made orthogonal by Löwdin's method, and our own script averages over energy, so counts and shares are approximate.", "A shell's centre is the mean energy of the middle 80% of its filled states, over all its element's atoms, and its marks are the means around their 10% and 90% points. Its count includes its share of the bonds, so a formally empty shell has one too.", "Energies are from the Fermi level, and states are counted down to −12 eV, or −17 for Y 4d and Al 3p. A shell may have gaps between its marks, so its centre is a mean and needn't be a level. Weight in a distant band can pull a mark far out, and the centre too.", "Densities of states are of both spins, and are converged to about 5%, except beside narrow peaks and in dips. Those at the Fermi level are averaged over about 0.1 eV, so beside a steep edge they take in its tail.", "The rest of the states lies in shells that aren't named, such as most elements' outer s, or in no orbital, as between the atoms. Most metals' empty p shells aren't projected on, so their neighbours' counts and shares take in part of that weight.", "The d shell of Y is wide enough to take in part of the neighbours' states, so its weight in the filled states and at the Fermi level can be too high.", "These states are calculated without spin–orbit coupling, which would split Ir 5d."], "values": {"filled_shells": {"Y 4d": {"electrons_per_atom": 2.0, "centre_eV": -2.25, "lower_mark_eV": -5.4, "upper_mark_eV": -0.3}, "Ir 5d": {"electrons_per_atom": 8.2, "centre_eV": -2.97, "lower_mark_eV": -4.3, "upper_mark_eV": -1.6}, "Al 3p": {"electrons_per_atom": 2.2, "centre_eV": -2.72, "lower_mark_eV": -5.6, "upper_mark_eV": -0.4}}, "states_at_the_fermi_level_per_eV_per_atom": 0.76, "mean_states_per_eV_per_atom_in_ranges_from_the_fermi_level": {"−1.5 to 0 eV": 0.55, "−0.3 to 0 eV": 0.66, "0 to 0.3 eV": 0.66, "0 to 1.5 eV": 0.68}, "shares_at_the_fermi_level_percent": {"Y 4d": 46, "Al 3p": 28, "Ir 5d": 15, "the rest": 11}, "states_at_the_fermi_level_per_eV_per_atom_of_its_element": {"Y 4d": 0.93, "Ir 5d": 0.45, "Al 3p": 0.57}}, "structure": {"cell": {"a": 7.679, "b": 15.053, "c": 5.832}, "sites": [["Y", "4c", 0.1664, 0.25, 0.1327], ["Y", "8d", 0.0323, 0.1085, 0.6085], ["Ir", "8d", 0.1355, 0.6052, 0.8724], ["Al", "4c", 0.3249, 0.25, 0.6141], ["Al", "8d", 0.1592, 0.036, 0.0987]], "relaxed_in": "r²SCAN", "starting_structure": "a calculated one from the Alexandria database"}, "ground_state": {"method": "r²SCAN", "program": "our DFT code", "energy_above_hull_meV_per_atom": 66, "magnetic_order": "none"}, "notes_on_the_results": {"notes": ["Within 1.5 eV of the Fermi level the density of states, per eV and atom and averaged over about 0.1 eV, is highest (0.85) at +0.40 eV. Within 1.5 eV of the Fermi level it is lowest (0.38) at −0.70 eV."]}, "run_times": {"this_property": ["Our DFT code, r²SCAN single point with density of states (32 atoms, 90 k-points, 495-point k-mesh for the density of states): 3.2 min on 16 vCPUs (Intel Xeon)."]}}